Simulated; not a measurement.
{"property": "adsorption energy beyond DFT", "adsorbate": "NH3", "adsorbate_name": "ammonia", "adsorbate_formula": "H3N", "surface": "bare Pd(111)", "series": ["Adsorption of the hydrides of C, N, O and F on bare Pd(111), changing the element", "Adsorption of the hydrides of group 15 on bare Pd(111), changing the element", "Adsorption of NH3 on the close-packed faces of bare metals, changing the metal"], "definition": "The energy of the slab with one adsorbate, less those of the relaxed clean slab and the free adsorbate, so that a negative one means binding. It has no zero-point, thermal or spin–orbit term.", "slab": "The slab was cut from the bulk crystal, with 4 atomic layers. The lowest 2 are held at the bulk's places. Its cell has 64 Pd, and one adsorbate on one side, which is 0.95 per nm².", "structures": "A value beyond DFT is from single points on r²SCAN+rVV10's lattice and structures, and not at its own minimum. The structure with the adsorbate is the lowest found in which it stays whole, from poses that learned potentials proposed. Its N is bonded to 1 Pd of the surface.", "methods": {"RPA": "Exact exchange and the RPA's correlation on PBEsol's orbitals, with PAW, cutoffs of 570 eV for the orbitals and 200 eV for the response, and the DFT code's own corrections for that cutoff and for the mesh. It takes the whole slab, without spin, in a cell 22 Å high, with a shifted 2×2 mesh, and the free adsorbate in a box. The slab has Fermi–Dirac smearing of 0.1 eV.", "the functionals": "Plane-wave PAW DFT, with a dipole correction and Gaussian smearing of 0.2 eV, extrapolated to none. r²SCAN+rVV10 relaxed the slabs at a cutoff of 570 eV with a shifted 2×2 mesh, and their energies are single points with a shifted 3×3 mesh. rev-vdW-DF2, vdW-DF2 and RPBE each relaxed the lowest structure and its references again, with no search of its own (so a looser form may be lower in it) and with the slab scaled to its own lattice, at 510 eV (570 for vdW-DF2). The free adsorbate is in a box, at Γ with 0.01 eV of smearing. The DFT code's cutoffs are the middle of a smooth edge, and its single points have its search for lower electronic states. The slab's runs have no spin, though r²SCAN+rVV10 would lower the clean one's free energy at this smearing by 0.43 eV by making it magnetic, which is probably an artefact."}, "known_errors": {"beyond DFT": "Against 16 measured energies of NH₃ and small organic molecules on Cu, Ag, Au and Pt, RPA erred by 0.12 eV (18%) on average, and missed our marks for changes between like cases; r²SCAN+rVV10 erred by 0.22 eV (31%) in the same cases. In tests of convergence alone, a finer mesh or a higher response cutoff moved the RPA by 0.01 eV (1%) on average.", "the functionals": "Against 16 measured energies of NH₃ and small organic molecules on Cu, Ag, Au and Pt, r²SCAN+rVV10 failed our check. It missed them by 0.22 eV on average (31% of their mean), always binding too strongly, and changes between like cases by 0.22 eV (42%). The other methods' errors in the energies were 11% in rev-vdW-DF2, 34% in vdW-DF2 and 55% in RPBE (4 cases). Against the RPA on its own structures, on Cu, Ru, Mo and TiN, r²SCAN+rVV10 bound molecules more strongly by 0.42 eV on average (44%, in 38 cases), and atoms and radicals by 0.45 eV (12%, in 17). rev-vdW-DF2 did so by 21% and 13%. In 70 random cases, two searches that were at least as thorough as this one differed by over 0.05 eV in five (by up to 1.2 eV, or about 50%), and in a sixth only one of them found a minimum with the molecule whole. So a lower structure is missed in a few per cent or more. In 25 cases, 1.3 to 2 times the area moved the energy by 0.02 eV on average (1%), and 0.19 at most. On ten metallic faces two more held layers moved CO's and O's energies by 0.06 eV on average (2%), and by 0.13 at most."}, "adsorption_energy_eV": {"RPA": -0.89, "r²SCAN+rVV10": -1.1, "rev-vdW-DF2": -0.99, "vdW-DF2": -0.75, "RPBE": -0.49}, "agreement": "All the methods agree on the sign.", "structure": {"about": "In Å, from the slab's nearest atom, with z along the outward normal.", "cell_ang": [[11.004, 0.0, 0.0], [-5.502, 9.529, 0.0], [0.0, 0.0, 24.0]], "adsorbate": ["N 0.00 0.00 2.13", "H 0.79 0.53 2.47", "H -0.86 0.43 2.47", "H 0.06 -0.95 2.47"], "nearest_atoms_of_the_slab": ["Pd 0.00 0.00 0.00", "Pd -2.77 0.00 -0.09", "Pd 1.39 2.40 -0.10", "Pd 1.39 -2.40 -0.09", "Pd -1.39 2.40 -0.09", "Pd -1.38 -2.40 -0.09", "Pd 2.77 0.00 -0.09", "Pd -4.13 2.38 -0.08", "Pd 4.13 2.38 -0.08", "Pd 0.00 -4.77 -0.08"]}, "run_times": ["the RPA on PBEsol's orbitals, in the DFT code, 2 runs (64 to 68 atoms): 183 to 192 s each on one H100.", "the RPA on PBEsol's orbitals, for the free adsorbate, in the DFT code (4 atoms): 13 s on one H100."]}